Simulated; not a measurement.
{"series": "Zr on Ga's site in different crystals, at a charge of +1, as a scatterer of heat", "what_changes": "the host, in order of its own conductivity", "about": "These values are gathered from the members' own records, and the series may have further members that aren't given here. A pair of members is compared in the methods that have both. The methods disagree on it if two put it in opposite orders, each by more than any stated margin, and it's otherwise too close to tell if one is within that margin. Signs are counted likewise. A percentage is null where the mean size is within the margin. Agreement between methods doesn't show that they're right.", "quantities": [{"quantity": "the thermal resistivity that 1e20 defects per cm³ add at 300 K, in m K/kW", "methods_and_checks": ["Each value is from VASP's force constants in that method, our T-matrix for one defect, and phono3py's Boltzmann equation, with our own sum over the three lowest branches. HSE06 and PBEsol take part of their force constants from r²SCAN, so the three aren't independent. Scattering by free carriers is left out, and for dopants that give them the measured added resistivity is typically four times r²SCAN's. For other impurities r²SCAN's is typically off by a factor of 1.6, either way. Both missed our pass mark of 1.5. Defects nearly always lower the conductivity, so the tally of signs says little here."], "members": [{"member": "α-Ga2O3", "r²SCAN": 4.9, "HSE06": 4.4, "PBEsol": 5.36}, {"member": "β-Ga2O3", "note": "It's at 4i (0.3412, 0, 0.1853).", "r²SCAN": 8.16, "HSE06": 6.75, "PBEsol": 9.25}, {"member": "ordered InGaZnO4", "r²SCAN": 2.24, "HSE06": 1.97, "PBEsol": 2.22}, {"member": "GaAs", "r²SCAN": 17.1, "HSE06": 16.9, "PBEsol": 22.2}, {"member": "GaP", "r²SCAN": 16.2, "HSE06": 15.7, "PBEsol": 18.3}, {"member": "GaN", "r²SCAN": 2.45, "HSE06": 2.39, "PBEsol": 2.52}], "agreement": {"all methods": {"on_each_member's_sign": {"agree": 6, "disagree": 0}, "on_each_pair's_order": {"agree": 15, "disagree": 0}}, "HSE06 against r²SCAN": {"on_each_member's_sign": {"agree": 6, "disagree": 0}, "on_each_pair's_order": {"agree": 15, "disagree": 0}, "mean_difference": -0.49, "mean_absolute_difference_as_percent_of_the_mean_size": 5.8, "mean_absolute_difference_in_changes_between_members_as_percent_of_their_mean_size": 6.6}, "PBEsol against r²SCAN": {"on_each_member's_sign": {"agree": 6, "disagree": 0}, "on_each_pair's_order": {"agree": 15, "disagree": 0}, "mean_difference": 1.47, "mean_absolute_difference_as_percent_of_the_mean_size": 17.3, "mean_absolute_difference_in_changes_between_members_as_percent_of_their_mean_size": 27.2}}}, {"quantity": "the fall in the conductivity, as a mean over directions, at 300 K with 1e20 defects per cm³, in per cent", "methods_and_checks": ["Each value is from VASP's force constants in that method, our T-matrix for one defect, and phono3py's Boltzmann equation, with our own sum over the three lowest branches. HSE06 and PBEsol take part of their force constants from r²SCAN, so the three aren't independent. Scattering by free carriers is left out, and for dopants that give them the measured added resistivity is typically four times r²SCAN's. For other impurities r²SCAN's is typically off by a factor of 1.6, either way. Both missed our pass mark of 1.5. Defects nearly always lower the conductivity, so the tally of signs says little here."], "members": [{"member": "α-Ga2O3", "r²SCAN": 7.3, "HSE06": 6.0, "PBEsol": 7.5}, {"member": "β-Ga2O3", "note": "It's at 4i (0.3412, 0, 0.1853).", "r²SCAN": 13.4, "HSE06": 10.0, "PBEsol": 13.7}, {"member": "ordered InGaZnO4", "r²SCAN": 5.2, "HSE06": 4.8, "PBEsol": 4.9}, {"member": "GaAs", "r²SCAN": 42.5, "HSE06": 44.3, "PBEsol": 45.0}, {"member": "GaP", "r²SCAN": 62.5, "HSE06": 64.0, "PBEsol": 64.3}, {"member": "GaN", "r²SCAN": 36.6, "HSE06": 36.0, "PBEsol": 35.8}], "agreement": {"margin": 1.0, "all methods": {"on_each_member's_sign": {"agree": 6, "disagree": 0}, "on_each_pair's_order": {"agree": 15, "disagree": 0}}, "HSE06 against r²SCAN": {"on_each_member's_sign": {"agree": 6, "disagree": 0}, "on_each_pair's_order": {"agree": 15, "disagree": 0}, "mean_difference": -0.4, "mean_absolute_difference_as_percent_of_the_mean_size": 5.4, "mean_absolute_difference_in_changes_between_members_as_percent_of_their_mean_size": 8.3}, "PBEsol against r²SCAN": {"on_each_member's_sign": {"agree": 6, "disagree": 0}, "on_each_pair's_order": {"agree": 15, "disagree": 0}, "mean_difference": 0.617, "mean_absolute_difference_as_percent_of_the_mean_size": 3.5, "mean_absolute_difference_in_changes_between_members_as_percent_of_their_mean_size": 5.5}}}, {"quantity": "the guest's mean stiffness against being moved alone, as a change in per cent from that of the atom that it replaces", "methods_and_checks": ["Each value is from VASP's force constants in that method, our T-matrix for one defect, and phono3py's Boltzmann equation, with our own sum over the three lowest branches. HSE06 and PBEsol take part of their force constants from r²SCAN, so the three aren't independent. Scattering by free carriers is left out, and for dopants that give them the measured added resistivity is typically four times r²SCAN's. For other impurities r²SCAN's is typically off by a factor of 1.6, either way. Both missed our pass mark of 1.5."], "members": [{"member": "α-Ga2O3", "r²SCAN": 44.0, "HSE06": 51.0, "PBEsol": 49.0}, {"member": "β-Ga2O3", "note": "It's at 4i (0.3412, 0, 0.1853).", "r²SCAN": 40.0, "HSE06": 47.0, "PBEsol": 45.0}, {"member": "ordered InGaZnO4", "r²SCAN": 46.0, "HSE06": 54.0, "PBEsol": 52.0}, {"member": "GaAs", "r²SCAN": 35.0, "HSE06": 30.0, "PBEsol": 33.0}, {"member": "GaP", "r²SCAN": 30.0, "HSE06": 26.0, "PBEsol": 29.0}, {"member": "GaN", "r²SCAN": 42.0, "HSE06": 45.0, "PBEsol": 44.0}], "agreement": {"margin": 2.0, "all methods": {"on_each_member's_sign": {"agree": 6, "disagree": 0}, "on_each_pair's_order": {"agree": 12, "disagree": 0, "too_close_to_tell": 3}}, "HSE06 against r²SCAN": {"on_each_member's_sign": {"agree": 6, "disagree": 0}, "on_each_pair's_order": {"agree": 12, "disagree": 0, "too_close_to_tell": 3}, "mean_difference": 2.67, "mean_absolute_difference_as_percent_of_the_mean_size": 14.3, "mean_absolute_difference_in_changes_between_members_as_percent_of_their_mean_size": 93.6}, "PBEsol against r²SCAN": {"on_each_member's_sign": {"agree": 6, "disagree": 0}, "on_each_pair's_order": {"agree": 12, "disagree": 0, "too_close_to_tell": 3}, "mean_difference": 2.5, "mean_absolute_difference_as_percent_of_the_mean_size": 8.9, "mean_absolute_difference_in_changes_between_members_as_percent_of_their_mean_size": 56.0}}}]}